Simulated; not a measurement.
{"formula": "K3LiV2Cl9", "space_group": "C2/m", "property": "magnetic ground state among collinear orders", "method": {"name": "r²SCAN+U (U = 1 eV on V)", "program": "dft", "known_error": "On oxides and halides with a U in our tests, it told rightly whether a magnet has a net moment or is an antiferromagnet in 158 of 184, missed measured ordered moments by 0.3 μB on average, and gave an order to 10 of 11 that really have none. Its competing phases and elements may have used any of our builds. Put on one zero, their energies agreed within 0.13 meV per atom in nine of ten, but about one magnetic run in fifty ended in another state."}, "notes": ["The moments are spins alone, and a site's is that within a sphere whose radius is about 0.4 of its atom's shortest bond.", "With a U, an order of the d orbitals can distort a crystal far more than it really does."], "caution": "Some of these results are doubtful; see the notes after them.", "values": {"magnetic_order": "antiferromagnetic", "kind_of_order_is_decided_in_this_method": true, "net_moment_μB_per_formula_unit": 0.0, "site_moments_μB": {"V": [2.11, -2.11]}, "list_of_orders": [{"order": "the ground state's order (spins opposed in 1/3 of the V–V pairs at 4.97 Å and 2/3 at 6.93 Å)", "energy_meV_per_magnetic_atom": -5.4}, {"order": "spins opposed in 2/3 of the V–V pairs at 4.97 Å and 1/3 at 6.93 Å", "energy_meV_per_magnetic_atom": -4.1}, {"order": "spins opposed in 2/3 of the V–V pairs at 4.97 Å and 2/3 at 6.93 Å", "energy_meV_per_magnetic_atom": -2.2}, {"order": "spins opposed in 1/3 of the V–V pairs at 4.97 Å and 1/3 at 6.93 Å", "energy_meV_per_magnetic_atom": -1.5}, {"order": "parallel spins", "energy_meV_per_magnetic_atom": 0}, {"order": "spins opposed in all of the V–V pairs at 4.97 Å and none at 6.93 Å", "energy_meV_per_magnetic_atom": 17.4}]}, "structure": {"cell": {"a": 12.119, "b": 6.934, "c": 8.56, "beta": 90.72}, "sites": [["K", "2a", 0, 0, 0], ["K", "4i", 0.3335, 0, 0.6509], ["Li", "2c", 0, 0, 0.5], ["V", "4i", 0.3332, 0, 0.17], ["Cl", "2b", 0, 0.5, 0], ["Cl", "4e", 0.25, 0.25, 0], ["Cl", "4i", 0.169, 0, 0.3262], ["Cl", "8j", 0.0853, 0.2546, 0.6729]], "relaxed_in": "r²SCAN+U (U = 1 eV on V)", "starting_structure": "a calculated one from the Alexandria database"}, "ground_state": {"method": "r²SCAN+U", "program": "dft", "energy_above_hull_meV_per_atom": 33}, "notes_on_the_results": {"notes": ["By their coarse meshes of k-points, the list's energies can be several meV off.", "The crystal's relaxation began in space group P-3m1 with 15 atoms in the primitive cell, and didn't keep that symmetry.", "Spins are parallel out to 4.94 Å, and opposed in all of the V–V pairs at 5.01 Å and in none at 6.91 Å. The pairs that Cl bridges at over 140° are V–Cl–V at 4.94 Å (180°), all parallel; and V–Cl–V at 5.01 Å (180°), all opposed.", "This is the lowest state found from 11 collinear starts. The list's distances and energies, per V, are from rougher runs with fewer k-points, on the structure relaxed from parallel spins. With the two compared states relaxed and with the full k-points, this state lies 9.7 meV per V below parallel spins. The list leaves out further states, from +1.5 up.", "The electrons with a U may settle in several states, and this is the lowest that a search found in this cell. The orbitals with a U have less symmetry than the starting structure, and the atoms were free to follow.", "The ground state's Fermi level lies about 0.1 eV below a gap of about 1.7 eV, with 2 holes between them for every 30 atoms.", "The crystal comes out as a metal with its U, which suits insulators: a U favours moments, and an order of charges or orbitals that would open a gap can be missed."]}}